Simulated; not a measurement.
{"formula": "Sc2CrTeO8", "space_group": "Cmmm", "property": "altermagnetism and spin splitting", "method": {"name": "r²SCAN", "program": "dft", "known_error": "Its classing of a given order agreed with a second analysis for all 137 antiferromagnets in our tests, so it is as sure as the calculated order and structure."}, "notes": ["The values leave out spin–orbit coupling.", "The remaining notes are on the crystal's structure and ground state.", "r²SCAN can choose the wrong magnetic order, or give one to a crystal that really has none."], "caution": "The crystal's structure or ground state is in some doubt; see the notes after the results.", "structure": {"cell": {"a": 6.495, "b": 6.762, "c": 6.156}, "sites": [["Sc", "4k", 0, 0, 0.2443], ["Cr", "2b", 0.5, 0, 0], ["Te", "2c", 0.5, 0, 0.5], ["O", "4g", 0.2166, 0, 0], ["O", "4h", 0.2075, 0, 0.5], ["O", "8n", 0, 0.316, 0.2559]], "relaxed_in": "r²SCAN", "starting_structure": "a calculated one from the Alexandria database"}, "values": {"is_altermagnet": false, "largest_spin_moment_within_a_sphere_μB": 1.71}, "ground_state": {"method": "r²SCAN", "program": "dft", "energy_above_hull_meV_per_atom": 76, "magnetic_order": "antiferromagnetic"}, "notes_on_the_results": {"notes": ["In the calculated order, spins are opposed in all of the Cr–Cr pairs at 4.69 Å and in all at 6.16 Å. The real crystal's pattern can be another.", "It isn't an altermagnet, since a translation takes one spin's atoms to the other's, which makes the two spins' bands the same at every k-point. None of the orders that were searched is one.", "The remaining notes are on the crystal's structure and ground state.", "Without a U, the gap in r²SCAN of a compound with moments on an open d shell can be several times too narrow."]}}